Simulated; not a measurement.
{"step": "CH3CHCH2* → CH2CHCH2* + H*", "face": "Ru(0001)", "about": "Part of a network of reactions for the thermal atomic layer deposition of Ru on itself. The slab was cut from the crystal at rev-vdW-DF2's lattice (a = 2.711, c = 4.276 Å), and is 6.4 Å thick, with its lowest 50% of atoms held. In rev-vdW-DF2's tests of this slab with Cl, CO and an adatom, a finer k-mesh than the energies' moved an energy of adsorption by up to 0.01 eV (0.5%), a wider cell (where the site was the same) by 0.01 eV (0.6%), and more held layers by 0.07 eV (3.3%), where the percentages are of those energies' mean size.", "method": "Plane-wave PAW DFT in our DFT code. rev-vdW-DF2 made the structures and vibrations, from starts that learned potentials proposed, and r²SCAN+rVV10, optB88-vdW and RPBE are single points on those structures. optB88-vdW is close kin to rev-vdW-DF2, so their agreement shows little, and RPBE has no dispersion, so it binds large fragments too weakly. A star marks what is adsorbed. Each fragment is alone in its cell on a clean face, where a film that grows is crowded and rough. Energies are electronic, with no zero-point energy unless they say so. The slab is Ru64, with its lowest 32 atoms held, in a cell of 1.02 nm² by 22.5 Å, with a dipole correction. Its k-mesh is 2×2 shifted for structures and 3×3 shifted for energies, which are extrapolated from a Gaussian smearing of 0.2 eV. Each energy had a search for lower electronic states. rev-vdW-DF2's also tested for a magnet, and the other methods have spin only where it found one. Wavenumbers are with the slab held still, so by the reduced mass the stretch of a bond to one of its atoms is too low, by up to about half where that atom is much the lighter. Reactants and products are each at their lowest found, and apart, from runs that aren't among those timed here. Free molecules and solids were relaxed in rev-vdW-DF2 too, in cells and meshes of their own, and each method has one cutoff for them and the slab. Atoms count as bonded within 1.22 times the sum of their covalent radii plus 0.1 Å, and hollows of different stacking aren't told apart.", "search": "The learned potential PET-MAD began 18 scans and 40 guesses with the bonds half made, and refined the lowest, which it also tried at 24 other places. Another learned potential climbed from 32 copies of the lowest tops. DFT tried 3 of the lowest paths, and a lower one may exist. Moves between sites and conformers are taken to be faster than the step. One calculator jumped between all these structures, which is the likely cause of any warning on its trajectory's energy.", "known_errors": ["Against 15 barriers of small molecules on Ru, Rh, Ir and NiAl, derived from measurements (three are those of functionals that match molecular beams, one of them RPBE), the mean absolute error was 0.41 eV (46% of the mean size) in rev-vdW-DF2, 0.50 (55%) in r²SCAN+rVV10, 0.35 (39%) in optB88-vdW and 0.16 (18%) in RPBE. On average rev-vdW-DF2 put the 7 from the gas 0.56 eV (77%) too low, the 5 splittings on the surface 0.29 eV (31%) too low and the 3 recombinations 0.28 eV (22%) too high. In rev-vdW-DF2, 29 differences between them of over 0.2 eV (0.87 on average) were 58% off, and 86% had the right sign. So rev-vdW-DF2 missed our pass mark (0.2 eV and 25%, with differences under 50% off and 85% right in sign). RPBE met it. Trends between faces are barely tested. No measured case had a halogen, a precursor or a large ligand, or was on Mo or a silicide.", "A random 162 steps were searched again on PET-MAD alone, about three times as hard and from another seed. In rev-vdW-DF2 its top was over 0.1 eV lower (about 14% of a typical barrier) in 24, and that much higher in 11. Only 10 of the lower ones were converged saddles that lead to the products, and those were at most 0.5 eV lower.", "As a test of the program alone, VASP made r²SCAN+rVV10 single points on the same structures for 1099 steps of smaller fragments without spin. Its barriers differed from our DFT code's by a mean 0.004 eV (0.6% of their mean size), and by at most 0.03."], "outcome": "The top is a saddle that was converged on DFT's forces, with a negative curvature along its mode. DFT relaxations from its two sides gave the structures before and after it. Those could stop at 0.05 eV/Å, so either may be a shelf and no true minimum.", "top_above_the_reactants_eV": {"rev-vdW-DF2": 0.36, "r²SCAN+rVV10": 0.37, "optB88-vdW": 0.4, "RPBE": 0.46, "range": "0.10 eV, 25% of their mean size (0.04 eV without RPBE)"}, "top_above_the_free_molecule_eV": {"rev-vdW-DF2": -1.1, "r²SCAN+rVV10": -1.37, "optB88-vdW": -0.92, "RPBE": 0.1, "range": "1.47 eV, 168% of their mean size (0.45 eV without RPBE)", "signs": "differ, but only by RPBE's"}, "reaction_energy_eV": {"rev-vdW-DF2": -0.39, "r²SCAN+rVV10": -0.47, "optB88-vdW": -0.25, "RPBE": -0.1, "range": "0.37 eV, 122% of their mean size (0.22 eV without RPBE)", "signs": "agree"}, "rates": {"about": "By transition-state theory, at kT/h over the highest in free energy of the top and the two sides, with no tunnelling, diffusion or count of equivalent paths. Where two fragments meet, a constant is per site, and is to be multiplied by both coverages. The adsorbate's atoms vibrate harmonically on a rigid slab, with imaginary modes and those under 50 cm⁻¹ raised to that, which understates the entropy of what is loosely bound.", "°C": [200, 300, 400], "forward": {"rev-vdW-DF2_zero_point_change_to_the_top_eV": -0.11, "rev-vdW-DF2_prefactor_over_the_top_at_300_°C_per_s": "7.4e+12", "log10_rate_constant_per_s": {"rev-vdW-DF2": [10.1, 10.7, 11.1], "r²SCAN+rVV10": [10.0, 10.5, 10.9], "optB88-vdW": [9.7, 10.3, 10.8], "RPBE": [9.0, 9.8, 10.3], "range": [1.1, 0.9, 0.8], "range_without_RPBE": [0.4, 0.4, 0.3]}}, "backward": {"rev-vdW-DF2_zero_point_change_to_the_top_eV": 0.05, "rev-vdW-DF2_prefactor_over_the_top_at_300_°C_per_s": "2.5e+13", "log10_rate_constant_per_s": {"rev-vdW-DF2": [4.8, 6.4, 7.5], "r²SCAN+rVV10": [3.8, 5.6, 6.8], "optB88-vdW": [5.8, 7.2, 8.2], "RPBE": [6.8, 8.0, 8.8], "range": [3.0, 2.4, 2.0], "range_without_RPBE": [2.0, 1.6, 1.4]}}, "from_the_gas": {"about": "Of an ideal gas that is trapped at every collision, and then either leaves or takes this step, on 15 sites a nm².", "collisions_per_site_and_s_at_10_Pa": [12000.0, 11000.0, 10000.0], "log10_chance_per_collision": {"rev-vdW-DF2": [0.0, 0.0, 0.0], "r²SCAN+rVV10": [0.0, 0.0, 0.0], "optB88-vdW": [0.0, 0.0, 0.0], "RPBE": [-4.7, -4.6, -4.5], "range": [4.7, 4.6, 4.5], "range_without_RPBE": [0.0, 0.0, 0.0]}}}, "in_rev-vdW-DF2": {"apart": {"CH3CHCH2*": "C to 3 Ru; H to 1 Ru; C to 1 Ru", "CH2CHCH2*": "C to 3 Ru (×2); C to 1 Ru", "H*": "H to 3 Ru"}, "along_the_path": {"before": {"eV_against_the_top_on_the_structures_mesh": -0.34, "parting_C6–H7_Å": 1.1, "bonded": "C to 2 Ru (×2); H to 1 Ru (×2)"}, "top": {"eV_against_the_top_on_the_structures_mesh": 0.0, "parting_C6–H7_Å": 1.45, "bonded": "C to 1 Ru (×2); C to 3 Ru; H to 1 Ru"}, "after": {"eV_against_the_top_on_the_structures_mesh": -0.54, "parting_C6–H7_Å": 2.4, "bonded": "C to 1 Ru (×2); C to 2 Ru; H to 3 Ru"}}, "at_the_top": {"bonds_to_the_slab_Å": {"C1–Ru(s)": [2.15], "C4–Ru(s)": [2.41, 2.54, 2.54], "C6–Ru(s)": [2.26], "H7–Ru(s)": [1.71]}, "own_bonds_Å": {"C1–H2": 1.1, "C1–H3": 1.1, "C1–C4": 1.45, "C4–H5": 1.13, "C4–C6": 1.46, "C6–H8": 1.09, "C6–H9": 1.1}, "bader_charge_e": -0.25, "bader_charges_e": {"C1": -0.14, "H2": 0.03, "H3": 0.03, "C4": -0.15, "H5": 0.01, "C6": -0.11, "H7": -0.03, "H8": 0.05, "H9": 0.05}, "work_function_eV": {"clean": 5.3, "with_it": 4.54}, "d_band_centre_of_the_bonded_atoms_when_clean_eV": -1.46, "largest_move_of_a_slab_atom_Å": 0.11, "wavenumbers_cm-1": "820i 92 105 143 255 290 398 442 543 653 853 894 912 973 1033 1100 1104 1190 1285 1402 1411 1731 2651 2978 2979 3053 3056", "structure_Å": "C1 0.00 0.00 2.17; H2 0.84 -0.50 2.66; H3 -0.17 1.02 2.53; C4 -1.19 -0.80 1.97; H5 -2.17 -0.24 2.06; C6 -1.28 -2.21 2.37; H7 -1.10 -3.34 1.48; H8 -2.25 -2.51 2.77; H9 -0.44 -2.55 2.99; Ru(s) 0.20 0.05 0.03; Ru(s) -1.19 -2.32 0.11; Ru(s) -2.57 0.04 0.01"}}, "notes": ["No barrier was sought between the gas and its adsorbed state."], "run_times": ["a search for a fragment's poses with the learned potential PET-MAD (73 atoms): 135 s on 16 vCPUs (AMD EPYC).", "a search for a step's saddles with the learned potential PET-MAD (73 atoms): 587 s on 16 vCPUs (Intel Xeon).", "rev-vdW-DF2 search for a saddle and its ends in our DFT code, with the learned potential PET-MAD choosing the steps (73 atoms): 901 s on 16 vCPUs (AMD EPYC).", "rev-vdW-DF2 relaxation of a slab in our DFT code (64 atoms): 29 s on 16 vCPUs (AMD EPYC).", "rev-vdW-DF2 single point on a slab in our DFT code, with a search for lower electronic states, 3 runs (64 to 73 atoms): 16 to 326 s each on 16 vCPUs (AMD EPYC, Intel Xeon).", "r²SCAN+rVV10 single point on a slab in our DFT code, with a search for lower electronic states, 2 runs (64 to 73 atoms): 130 to 195 s each on 16 vCPUs (AMD EPYC, Intel Xeon).", "optB88-vdW single point on a slab in our DFT code, with a search for lower electronic states, 2 runs (64 to 73 atoms): 32 to 155 s each on 16 vCPUs (AMD EPYC, Intel Xeon).", "RPBE single point on a slab in our DFT code, with a search for lower electronic states, 2 runs (64 to 73 atoms): 24 to 73 s each on 16 vCPUs (AMD EPYC, Intel Xeon).", "searches for saddles and their ends with a learned potential, and not DFT (73 atoms): 18 s on one shared H100.", "rev-vdW-DF2 force constants of an adsorbate by finite differences in our DFT code, 2 runs (73 atoms): 836 to 1,416 s each on 16 vCPUs (Intel Xeon)."]}